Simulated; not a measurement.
{"formula": "LaVO4", "space_group": "P2_1/c", "property": "point defect", "of": {"defect": "O vacancy", "site": ["O", "4e", 0.391, 0.2202, 0.1183]}, "method": {"name": "DD-RSH-CAM supercell at one k-point, with the atoms held where r²SCAN left them after a search in PBEsol, and corrected for its size", "program": "VASP 6.6.1, with our DFT code for the band gap and the permittivities, and pydefect 0.10.1 for the correction", "known_error": "Seven anion vacancies' levels were 0.2 eV from measured ones on average."}, "notes": ["VASP then ran DD-RSH-CAM on three of the defect's structures and on the perfect cell, with the atoms held. Those are the states that were stable in r²SCAN or might become so, and the hybrid hasn't tested any other charge. The valence-band top is the perfect cell's highest level, moved by r²SCAN's step from its k-point to the true top, and the gap of 6.7 eV is DD-RSH-CAM's by our DFT code. DD-RSH-CAM's share of exact exchange falls from 100% at short range to 24% at long range, which is the inverse of the crystal's electronic permittivity, and is half way between at 0.3 Å. Where a band edge is made of d levels whose shell isn't full, DD-RSH-CAM's gap can be far too wide: by 1 to 3 eV in the monoxides from MnO to NiO (Liu et al., 2020, J. Phys.: Condens. Matter 32, 015502). In our tests it is 0.7 eV too wide in TiO₂, whose shell is empty, and in LiCoO₂, whose cobalt has no moment, it is 6.5 eV where HSE06 gives 4.2.", "The remaining notes are on the crystal's structure and ground state.", "A real form can lie above another if it is made at high pressure or temperature. DFT can also misrank two forms, as r²SCAN puts rutile above anatase, and hcp Co above bcc.", "In our tests on thirteen oxides of pentavalent V, the gap in r²SCAN was from 13% narrower than the measured one to 30% wider, and more often wider."], "caution": "Some of these results are doubtful; see the notes after them.", "structure": {"cell": {"a": 6.724, "b": 7.29, "c": 8.4, "beta": 125.73}, "sites": [["La", "4e", 0.1756, 0.1564, 0.2781], ["V", "4e", 0.3138, 0.6649, 0.1988], ["O", "4e", 0.1116, 0.6562, 0.6141], ["O", "4e", 0.1814, 0.0016, 0.7541], ["O", "4e", 0.3424, 0.6054, 0.0181], ["O", "4e", 0.391, 0.2202, 0.1183]], "relaxed_in": "r²SCAN", "starting_structure": "a measured one from the Crystallography Open Database"}, "values": {"host_band_gap_eV": 6.69, "stable_charges": [2, 1, 0], "further_charges_may_be_stable": true, "transition_levels": [{"charges": "+2/+1", "above_valence_band_eV": 3.39, "below_conduction_band_eV": 3.3}, {"charges": "+1/0", "above_valence_band_eV": 6.14, "below_conduction_band_eV": 0.54}]}, "ground_state": {"method": "r²SCAN", "program": "our DFT code", "energy_above_hull_meV_per_atom": 10, "magnetic_order": "none"}, "notes_on_the_results": {"notes": ["Charges from +2 to 0 were calculated, in a supercell of 72 atoms whose images lie 9.9 Å apart. There, at one mean-value k-point, away from Γ, VASP relaxed seven defect structures with PBEsol, and then, with r²SCAN, the best at each charge that the defect held. A relaxation stops, often at its first step in the second functional, once it is predicted to gain under 4 meV more in the first or 8 meV in the second, and that gain is counted. One that runs out of steps may have up to 50 meV left. The size correction (after Kumagai and Oba) uses a static permittivity of 13.4 to 18.7 by axis. Of three sites it is on the one that is lowest at a charge of +2, by 0.30 and 0.31 eV in PBEsol. Its other charges were started only there, and on another site its levels may differ. Of the four sites that O has, only three were calculated.", "As the Fermi level rises through the gap, the defect's charge goes from +2 to +1, then 0. (+2/+1) lies 3.39 eV above the valence-band top and 3.30 eV below the conduction-band bottom. (+1/0) lies 6.14 eV above the valence-band top and 0.54 eV below the conduction-band bottom. No negative state was found to be stable in the gap.", "Counting from the valence-band top, the study from r²SCAN's energies, in HSE06's gap of 5.2 eV, has (+2/+1) at 3.35 eV; (+1/0) at 4.56 eV. That puts (+2/+1) 1.80 eV and (+1/0) 0.59 eV below HSE06's conduction-band bottom.", "At a charge of +2, one O atom nearby moves 2.3 Å, into the empty site (so that the vacancy is then on that atom's site), and then has 1 V at 1.67 Å and 1 La at 2.43 Å. At a charge of +1, with one unpaired electron and 91% of the atoms' spin on one V, one O atom nearby moves 2.2 Å, into the empty site (so that the vacancy is then on that atom's site), and then has 1 V at 1.69 Å and 1 La at 2.39 Å. At a charge of 0, one O atom nearby moves 2.3 Å, into the empty site (so that the vacancy is then on that atom's site), and then has 1 V at 1.70 Å and 1 La at 2.36 Å.", "At a charge of 0, DD-RSH-CAM leaves a force of 3.6 eV/Å, net of any in the perfect cell, on an atom, so that state might gain up to some tenths of an eV by relaxing.", "No run was made at a negative charge, since the search stops where PBEsol shows no level of the defect's own for more electrons, so such a state isn't ruled out.", "At a charge of +2, +1 and 0 the vacancy has moved from the site that is named to a neighbouring one, which may be of another kind. Only the nearest neighbours are listed, so longer bonds may be left out.", "The remaining notes are on the crystal's structure and ground state.", "The crystal lies 10 meV per atom above another structure of this formula, one from the Materials Project in space group I4_1/amd."]}, "run_times": {"this_property": ["Our DFT code, r²SCAN DFPT permittivity and Born charges with their ground state (24 atoms, 36 k-points, further k-points of its own for the field's response): 12 s on 16 vCPUs (AMD EPYC).", "Our DFT code, RPA@r²SCAN dielectric matrix at one q-point with its ground state (24 atoms, 2 k-points, 1,394 empty bands, 150 eV screening cutoff): 39 s on 16 vCPUs (AMD EPYC).", "Our DFT code, DD-RSH-CAM single point (24 atoms, 20 k-points): 60 s on 16 vCPUs (AMD EPYC).", "Our DFT code, DD-RSH-CAM's screened stand-in single point with band energies (24 atoms, 20 k-points, bands at 3 k-points): 3.0 min on 16 vCPUs (AMD EPYC).", "Our DFT code, r²SCAN single point (24 atoms, 36 k-points): 26 s on 4 vCPUs (Intel Xeon).", "Our DFT code, HSE06 single point with band energies (24 atoms, 20 k-points, bands at 3 k-points): 2.5 min on 16 vCPUs (AMD EPYC).", "Our DFT code, r²SCAN single point with band energies (24 atoms, 60 k-points, bands at 4 k-points): 11 s on 16 vCPUs (AMD EPYC).", "Our DFT code, r²SCAN DFPT Γ-point phonons, permittivity and Born charges with their ground state (24 atoms, 36 k-points, further k-points of its own for the field's response): 1.7 min on 16 vCPUs (AMD EPYC).", "pydefect, finite-size charge corrections, 9 runs: 2 to 3 s each on 4 vCPUs (AMD EPYC), summing to 26 s.", "Its runs, timed or not, include those on the perfect crystal, and the semilocal search for the defect's structures."]}}